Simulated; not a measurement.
{"formula": "RuSn", "space_group": "Pm-3m", "property": "orbital make-up of the electronic states", "method": {"name": "r²SCAN, with Löwdin's projections of the states", "program": "our DFT code", "known_error": "In our tests on 61 crystals, our DFT code and VASP agreed within 0.05 eV on a centre and 1 point on a share nine times in ten, but another choice of orbitals often changes a share by 10 to 60% of itself, and typically moves a centre by 0.1 eV, or by 0.3 for an early metal's d and 0.7 for a metal's p."}, "notes": ["Our DFT code projects the states on free atoms' orbitals, made orthogonal by Löwdin's method, and our own script averages over energy, so counts and shares are approximate.", "A shell's centre is the mean energy of the middle 80% of its filled states, over all its element's atoms, and its marks are the means around their 10% and 90% points. Its count includes its share of the bonds, so a formally empty shell has one too.", "Energies are from the Fermi level, and states are counted down to −12 eV, or −17 for Sn 5s and Sn 5p. A shell may have gaps between its marks, so its centre is a mean and needn't be a level. Weight in a distant band can pull a mark far out, and the centre too.", "Densities of states are of both spins, and are converged to about 5%, except beside narrow peaks and in dips. Those at the Fermi level are averaged over about 0.1 eV, so beside a steep edge they take in its tail.", "The rest of the states lies in shells that aren't named, such as most elements' outer s, or in no orbital, as between the atoms. Most metals' empty p shells aren't projected on, so their neighbours' counts and shares take in part of that weight.", "These states are calculated without spin–orbit coupling, which would split Sn 5p."], "values": {"filled_shells": {"Ru 4d": {"electrons_per_atom": 7.7, "centre_eV": -2.74, "lower_mark_eV": -5.5, "upper_mark_eV": -1.3}, "Sn 5s": {"electrons_per_atom": 1.2, "centre_eV": -8.99, "lower_mark_eV": -11.2, "upper_mark_eV": -4.0}, "Sn 5p": {"electrons_per_atom": 2.4, "centre_eV": -4.93, "lower_mark_eV": -8.8, "upper_mark_eV": -2.0}}, "states_at_the_fermi_level_per_eV_per_atom": 0.17, "mean_states_per_eV_per_atom_in_ranges_from_the_fermi_level": {"−1.5 to 0 eV": 0.48, "−0.3 to 0 eV": 0.14, "0 to 0.3 eV": 0.41, "0 to 1.5 eV": 0.65}, "shares_at_the_fermi_level_percent": {"Ru 4d": 76, "Sn 5s": 11, "Sn 5p": 8, "the rest": 5}, "states_at_the_fermi_level_per_eV_per_atom_of_its_element": {"Ru 4d": 0.25, "Sn 5s": 0.036, "Sn 5p": 0.028}}, "structure": {"cell": {"a": 3.208}, "sites": [["Ru", "1a", 0, 0, 0], ["Sn", "1b", 0.5, 0.5, 0.5]], "relaxed_in": "r²SCAN", "starting_structure": "a calculated one from the Open Quantum Materials Database"}, "ground_state": {"method": "r²SCAN", "program": "our DFT code", "energy_above_hull_meV_per_atom": 63, "magnetic_order": "none"}, "notes_on_the_results": {"notes": ["Within 1.5 eV of the Fermi level the density of states, per eV and atom and averaged over about 0.1 eV, is highest (1.52) at +0.40 eV. It stays above half of that from +0.28 to +0.68 eV. Within 1.5 eV of the Fermi level it is lowest (0.13) at −0.05 eV."]}, "run_times": {"this_property": ["Our DFT code, r²SCAN single point with density of states (2 atoms, 11×11×11 k-mesh, 20×20×20 k-mesh for the density of states): 5 s on 4 vCPUs (AMD EPYC)."]}}